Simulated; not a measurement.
{"formula": "Pd6PtIn", "space_group": "C2/m", "property": "optical response and colour of a metal", "method": {"name": "r²SCAN", "program": "dft", "known_error": "In our tests on 21 metals, its reflectance near 633 nm missed the measured one by 4 percentage points in the median, but by 19 to 28 in copper, TiN and AuAl₂, and in an earlier test by 38 in VN."}, "notes": ["The spectrum is that of independent particles, without local fields or spin–orbit coupling. The free electrons' damping isn't calculated, but taken as 0.1 eV. The transitions between bands are smeared by 0.1 eV, and their lifetimes, which would smooth peaks and dips, are left out.", "A reflectance is a flat surface's at normal incidence, and the colour is that of its mirror reflection in daylight. They and ε are means over polarisations. The film is free-standing and has that mean ε, and the sunlight is AM1.5G. The sphere is far smaller than the wavelength, and a value for a range is a mean over photon energy.", "The lowest plasmon is taken as the first energy at which ε₁ rises through zero with an ε₂ under 2, or under 5 if that zero is sharp. The strongest peak of energy loss can lie far higher. Over 8 eV ε₁ often grazes zero, so the plasmon can be many eV wide, and another zero could have counted. Its energy hasn't been tested against measurement."], "structure": {"cell": {"a": 8.762, "b": 3.965, "c": 8.009, "beta": 117.33}, "sites": [["Pd", "4i", 0.2487, 0, 0.3715], ["Pd", "4i", 0.2518, 0, 0.8774], ["Pd", "4i", 0.4999, 0, 0.752], ["Pt", "2a", 0, 0, 0], ["In", "2c", 0, 0, 0.5]], "relaxed_in": "r²SCAN", "starting_structure": "a calculated one from the Alexandria database"}, "values": {"unscreened_plasma_energy_of_free_electrons_eV": 4.11, "least_unscreened_plasma_energy_over_polarisations_eV": 3.7, "polarisation_of_plasmon_and_onset": "in the direction in which the crystal conducts best", "lowest_plasmon_eV": 21.86, "interband_onset_eV": null, "reflectance_percent": {"450 nm": 61, "550 nm": 65, "633 nm": 69, "650 nm": 70}, "permittivity_at_633_nm": {"ε1": -13, "ε2": 19}, "interband_ε2": {"0.5 eV": 133, "0.75 eV": 71, "1 eV": 47, "1.25 eV": 35, "1.5 eV": 28, "2 eV": 18, "3 eV": 10, "5 eV": 5.2}, "plasmonic_quality_−ε1/ε2_at_633_nm": 0.72, "colour_CIELAB": {"L*": 85, "a*": 1, "b*": 4, "C*": 5}, "sunlight_absorbed_by_an_opaque_piece_percent": 29, "daylight_through_a_10_nm_film_percent": 25, "width_of_hyperbolic_range_eV": 0.0, "absorption_of_a_small_sphere_in_water_um2_per_um3": {"400 to 700 nm": 17, "700 to 1350 nm": 3.5}, "mean_interband_ε2_from_800_to_2500_nm": 55}, "ground_state": {"method": "r²SCAN", "program": "dft", "energy_above_hull_meV_per_atom": 8, "magnetic_order": "none"}, "notes_on_the_results": {"notes": ["The DFT code found the electrons' ground state again for the spectrum, with its own PAW datasets, at the structure that an earlier build had relaxed. The spectrum's ε₁ includes, at each photon energy, the part from the empty bands above those that are summed, and from the atoms' cores where their datasets allow that.", "The free electrons' plasma energy is 4.11 eV (4.5 along b, 4.1 at 16° from c and 3.7 at 44° from a). The plasmon is given for light polarised in the direction in which the crystal conducts best. That polarisation's ε₁ first rises through zero at 6.81 eV, but with an ε₂ of 3.2 that is too damped to count as a plasmon. With such a loss a zero counts only if its width is under a fifth of its energy, and this one's width is more than that energy. The lowest zero that is sharp, or has little loss, is the plasmon at 21.86 eV.", "For light polarised in the direction in which the crystal conducts best, the ε₂ of the transitions between bands is already over 1 at 0.3 eV, the lowest energy that is looked at, so no onset is given. A clear window, in which it stays under 1 just above the plasmon, is looked for only where the plasmon lies under 5 eV.", "At 633 nm, depending on the polarisation, the reflectance runs from 67 to 70%, a contrast of 4 points by the unrounded values.", "The absorption of a small sphere of it in water has no strong, clear peak between 0.5 and 5 eV, but rises to 85 μm² per μm³ by 5 eV. The sphere's plasmon needs ε₁ near −3.5 and a small ε₂.", "From 6.82 eV to 7.28 eV, ε₁ is negative for one polarisation and positive for another. But to count as hyperbolic it has to be larger in size than ε₂ in both, and no such range is 0.05 eV wide. Within that stretch it comes nearest at 7.07 eV, where ε is −0.12 + 3.1i at 12° from c and 0.12 + 3.2i along b.", "ε₁ only grazes zero at the plasmon of 21.86 eV, so a small change in ε₁ would remove that crossing. From 21.58 eV, where it turns negative, up to the plasmon, it stays within 0.03 of zero."]}, "run_times": {"this_property": ["r²SCAN single point with independent-particle optics (8 atoms, 480 k-points, 74 empty bands, k·p interpolation between 240 of the k-points): 2.6 min on 16 vCPUs (Intel Xeon)."]}}